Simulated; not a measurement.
{"formula": "Ta2NiTe5", "space_group": "Cmcm", "property": "relaxed structure and formation energy", "method": {"name": "r²SCAN+rVV10", "program": "dft", "known_error": "On layered crystals in our tests, it missed measured formation enthalpies by 0.08 eV per atom and volumes by 1.9% on average. Its competing phases and elements may have used any of our builds. Put on one zero, their energies agreed within 0.13 meV per atom in nine of ten, but about one magnetic run in fifty ended in another state."}, "notes": ["A learned potential took the relaxation's first steps, and DFT finished it. No distortion of lower symmetry was looked for, except any that an order of spins or orbitals brings, so the crystal may be unstable against one.", "The values with spin–orbit coupling rest on a further run, with no atom moved. All the others leave it out.", "The hull is built from a list of measured and predicted phases of these elements, in the same method. Most of those were relaxed by a learned potential and then loosely by DFT, which in a few left the potential's cell as it was.", "In our tests the cohesive energies of 22 transition metals missed by 0.4 eV per atom on average, and a compound carries its elements' errors in proportion.", "A label such as Te1 counts that element's sites, in the structure's order.", "The formation energy is relative to ferromagnetic fcc Ni, bcc Ta and trigonal Te.", "Our list of phases has no other structure of this formula, so none was compared."], "caution": "Some of these results are doubtful; see the notes after them.", "structure": {"cell": {"a": 3.645, "b": 14.147, "c": 16.678}, "sites": [["Ni", "4c", 0, 0.2069, 0.25], ["Ta", "8f", 0, 0.2776, 0.6145], ["Te", "4c", 0, 0.8308, 0.25], ["Te", "8f", 0, 0.0815, 0.1436], ["Te", "8f", 0, 0.3531, 0.0465]], "relaxed_in": "r²SCAN+rVV10", "before_relaxation": {"source": "a guess, made by putting other elements into another crystal's structure, and relaxing or resizing it with learned potentials", "space_group": "Cmcm", "cell": {"a": 3.671, "b": 14.555, "c": 16.659}, "sites": [["Ni", "4c", 0, 0.2091, 0.25], ["Ta", "8f", 0, 0.2762, 0.6143], ["Te", "4c", 0, 0.8296, 0.25], ["Te", "8f", 0, 0.0874, 0.143], ["Te", "8f", 0, 0.3511, 0.0464]]}}, "values": {"formation_energy_eV_per_atom": -0.403, "energy_above_hull_meV_per_atom": 0, "cohesive_energy_eV_per_atom": 4.67, "band_gap_eV": 0.0, "states_at_fermi_level_per_eV_per_atom": 0.22, "unenhanced_sommerfeld_coefficient_mJ_per_K2_per_mol_of_atoms": 0.51, "density_g_per_cm3": 8.18, "volume_Å3_per_atom": 26.88, "magnetic_order": "none", "formation_energy_with_spin_orbit_eV_per_atom": -0.4, "band_gap_with_spin_orbit_eV": 0.0, "states_at_fermi_level_with_spin_orbit_per_eV_per_atom": 0.22, "dimensions_of_bonding": 2, "is_polar": false, "nearest_neighbours_Å": {"Ni–Te": 2.51, "Ta–Te": 2.73}, "neighbours": {"Ni": "4 Te (2 at 2.51 and 2 at 2.53 Å) and 4 Ta at 2.91 Å [NiTe₄ tetrahedron, angles 90 to 119°]", "Ta": "6 Te at 2.73 to 2.89 Å, 2 Ni at 2.91 Å and 2 Ta at 3.65 Å [TaTe₆ octahedron, angles 80 to 105°]", "Te1": "2 Ni at 2.53 Å and 2 Ta at 2.73 Å", "Te2": "1 Ni at 2.51 Å and 2 Ta at 2.74 Å", "Te3": "3 Ta (2 at 2.83 and 1 at 2.89 Å)"}, "shortest_distances_of_other_pairs_Å": {"Ni–Ni": 3.65}, "lowest_mixture_of_other_formulas": [{"formula": "TaTe2", "space_group": "C2/m", "share_of_atoms": 0.469, "formation_energy_eV_per_atom": -0.428, "structure_is_from": "the Materials Project"}, {"formula": "Ta2Ni3Te5", "space_group": "Pnma", "share_of_atoms": 0.312, "formation_energy_eV_per_atom": -0.415, "structure_is_from": "the Materials Project"}, {"formula": "TaNiTe5", "space_group": "Cmcm", "share_of_atoms": 0.219, "formation_energy_eV_per_atom": -0.324, "structure_is_from": "the Materials Project"}], "energy_above_that_mixture_meV_per_atom": -2}, "notes_on_the_results": {"notes": ["The states at the Fermi level are averaged over about 0.1 eV. Its bands overlap so little that this average may be what gives it most of them, so they and the Sommerfeld coefficient are only rough.", "Through its 4 Te, Ni shares edges with 4 Ta, and corners with 2 Ni (Ni–Te–Ni 92°). Through its 6 Te, Ta shares edges with 2 Ni and 4 Ta, and a corner with 1 Ta (Ta–Te–Ta 112°).", "The strongest bonds, judged by their lengths, form layers, and the shortest contact between those is Te–Te at 3.97 Å.", "The relaxed crystal is itself among the listed phases, one built by analogy with a form of Ta₂NiSe₅.", "No lower state came from starting with parallel or opposed spins.", "It has no gap, as the valence and conduction bands overlap, by at least 0.06 eV.", "With spin–orbit coupling it has no gap, as the valence and conduction bands overlap by at least 0.16 eV. Without it there is none, as they overlap by at least 0.06 eV. The two overlaps come from different k-points, so a change in them needn't all be the coupling's."]}, "run_times": {"relaxation_and_ground_state": ["The learned potential PET-OMat, first guess at the structure, which DFT may not use (16 atoms): 12 s on 4 vCPUs (AMD EPYC).", "r²SCAN+rVV10 single point (16 atoms, 20 k-points, spin-polarised): 29 s on 4 vCPUs (Intel Xeon).", "r²SCAN+rVV10 single point, 7 runs (light settings): from 10 s (16 atoms, 96 k-points) to 39 s (32 atoms, 48 k-points, spin-polarised) on 16 vCPUs, summing to 2.9 min.", "r²SCAN+rVV10 relaxation, 2 runs (16 atoms): 27 s (324 k-points, 2 steps) and 33 s (96 k-points, 8 steps) on 16 vCPUs (AMD EPYC).", "r²SCAN+rVV10 single point with band energies, 3 runs (16 atoms, 225 k-points): from 19 s (bands at 30 k-points) to 38 s (bands at 126 k-points) on 16 vCPUs (AMD EPYC), summing to 81 s.", "r²SCAN+rVV10 single point with density of states (16 atoms, 40 k-points, 320-point k-mesh for the density of states): 27 s on 16 vCPUs (AMD EPYC).", "r²SCAN+rVV10+SOC single point with density of states (16 atoms, 40 k-points, 320-point k-mesh for the density of states): 85 s on 16 vCPUs (AMD EPYC).", "r²SCAN+rVV10+SOC single point with band energies (16 atoms, 40 k-points, bands at 12 k-points): 32 s on 16 vCPUs (AMD EPYC).", "Together these used 2.1 vCPU-hours."]}}